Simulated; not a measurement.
{"formula": "Y2FeAl4Ge2", "space_group": "I4/mmm", "property": "electron–phonon coupling and superconductivity", "method": {"name": "An attempt at harmonic phonons and their coupling to the electrons by linear response in r²SCAN, without spin–orbit coupling, and then at the isotropic Eliashberg equations, with an assumed μ* of 0.13, the conventional value (arXiv:cond-mat/9604124), which we take at the phonons' root mean square energy", "program": "dft", "known_error": "In our tests on 39 superconductors it gave 0.3 to 5.5 times the measured transition temperature, and typically 1.3 times, on 20 its λ was typically 1.5 times the value inferred from experiment, and a few metals that hardly superconduct, or don't, got transitions of up to 12 K."}, "notes": ["The remaining notes are on the crystal's structure and ground state.", "r²SCAN can give a metal moments that are too large, or that the real one lacks, and can choose the wrong order."], "caution": "Some of these results are doubtful; see the notes after them.", "values": {"electron_phonon_coupling_lambda": null, "superconducting_temperature_K": null}, "structure": {"cell": {"a": 4.13, "c": 19.571}, "sites": [["Y", "4e", 0, 0, 0.1835], ["Fe", "2a", 0, 0, 0], ["Al", "8g", 0, 0.5, 0.0656], ["Ge", "4e", 0, 0, 0.3363]], "relaxed_in": "r²SCAN", "starting_structure": "a calculated one from the Materials Cloud three-dimensional crystals database, as copied in the data set Massive Atomic Diversity"}, "ground_state": {"method": "r²SCAN", "program": "dft", "energy_above_hull_meV_per_atom": 0, "magnetic_order": "antiferromagnetic"}, "notes_on_the_results": {"notes": ["No value is given. The ground state has moments, which a run in PBEsol didn't keep, and this calculation is of the crystal without them.", "The run's numbers follow all the same. They may be far off.", "The DFT code relaxed the crystal again in r²SCAN, where its volume is 0.3% smaller. Linear response gave its harmonic phonons and their coupling to the electrons, on a mesh that stands for a supercell 12 Å wide. The electrons' smearing of 0.4 eV, with which the phonons were calculated, can hide a weak charge-density wave. For the sums over the Fermi surface, the phonons and their coupling were interpolated onto a much denser mesh.", "Coupling: λ = 0.40, with 0.45 states per eV per atom at r²SCAN's Fermi level. The density of states is averaged over much less than 0.1 eV, and a mean over that range differs from it. The phonons that couple have a logarithmic mean of 24.2 meV and a root mean square of 28.6 meV, so λ⟨ω²⟩ = 326 meV². That product goes inversely as the mass of the atoms that move, so it weighs light atoms most, and compares the strength of scattering only between crystals of like masses. The highest phonon is 50.0 meV.", "Phonons under 26.9 meV give half of λ. By wavevector, the 42% of the zone that couples most strongly gives half. The three lowest of the 27 branches give 12%. By the atoms that move, Y gives 0.08, Fe gives 0.06, Al gives 0.19 and Ge gives 0.08.", "Transition: the isotropic Eliashberg equations give 0.43 K with an assumed repulsion of μ* = 0.13 at the phonons' root mean square energy, 1.0 K with 0.10 and 0.13 K with 0.16. McMillan's formula gives 0.50 K, and Allen and Dynes's 0.51 K.", "The anisotropic equations, which let the gap vary over the Fermi surface as it can in a clean crystal, and follow the density of states away from the Fermi level, give 1.1 K. At a quarter of that temperature, the middle 90% of the states at the Fermi level have gaps of 0.04 to 0.21 meV, a spread of 137% of their mean. They fall into two groups, with about 35% of the states near 0.05 and the rest near 0.18 meV.", "The coupling makes the electrons 1 + λ = 1.40 times as heavy, and with that their heat capacity over the temperature is γ = 13.36 mJ/(mol K²) per formula unit. The bands alone give a plasma energy of E = 2.8 eV and a Fermi speed of v = 0.35 × 10⁶ m/s, in the mean over directions. Without defects, the London penetration depth is then ħc√(1 + λ)/E = 84 nm. Mitrović's fit gives a superconducting gap of Δ = 0.065 meV for the isotropic transition, and so a coherence length of ħv/(πΔ(1 + λ)) = 804 nm. The isotropic gap and coherence length may be far off in a crystal with two groups of gaps.", "With an eighth of the points on the mesh for the Fermi surface, λ comes out within 1%, and the transition within 0.1 K. The full mesh's density of states is within 3% of the converged one. The phonons' own mesh wasn't refined. The phonons were calculated directly at none of the wavevectors that would double the primitive cell, so an instability there could be missed."]}, "run_times": {"this_property": ["r²SCAN single point, 2 runs (9 atoms): 6 s (64 k-points) and 10 s (576 k-points) on 4 vCPUs (AMD EPYC).", "r²SCAN relaxation (9 atoms, 243 k-points, 5 steps): 14 s on 4 vCPUs (AMD EPYC).", "r²SCAN DFPT electron–phonon coupling with its ground state, Boltzmann resistivity and Eliashberg equations (9 atoms, 243 k-points, 9-point q-mesh, 4,608-point fine k- and q-mesh): 35 min on 60 vCPUs (Intel Xeon).", "Together these used 35 vCPU-hours."]}}